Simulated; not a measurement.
{"material": "amorphous Si₂₁Sb₁₅Te₆₄", "nominal_atomic_percent": {"Sb": 15.0, "Si": 21.0, "Te": 64.0}, "how_its_cells_were_made": "A learned potential (a NEP) cooled 6 melts of about 100 atoms (starting temperature 1200 K) at 0.7 K/ps, under 0.3 GPa, and another, PET-MAD, annealed them. VASP, in r²SCAN+rVV10 without spin, then relaxed each glass's atoms and volume at 0 K. The melts were cooled under a load, which was chosen to bring six trial glasses near their measured densities. So fast a quench leaves more disorder than a real glass has, and the composition may really crystallise or unmix.", "cell": "Number 5 of 6. One cell's values scatter about the glass's.", "atoms_in_the_cell": {"Sb": 16, "Si": 21, "Te": 65}, "structure": {"method": "A learned potential's quench, last relaxed in r²SCAN+rVV10 by our DFT code.", "cubic_cell_side_angstrom": 15.289, "positions_angstrom": {"Sb": [[2.43, 12.48, 2.6], [8.62, 12.84, 12.0], [12.06, 11.65, 5.28], [0.14, 12.28, 12.23], [11.63, 1.62, 0.48], [9.25, 8.45, 3.36], [9.49, 14.23, 7.63], [9.48, 4.64, 10.56], [8.32, 10.66, 8.75], [6.99, 2.31, 7.38], [10.83, 9.24, 11.75], [1.77, 3.06, 8.1], [8.84, 12.94, 0.52], [2.08, 9.21, 7.8], [6.66, 7.48, 11.45], [12.25, 4.84, 11.6]], "Si": [[4.62, 12.87, 3.99], [14.9, 2.23, 1.95], [5.87, 4.27, 13.83], [12.5, 9.3, 1.86], [0.71, 1.45, 11.3], [2.33, 13.42, 11.12], [15.22, 6.37, 8.3], [2.14, 13.98, 8.73], [2.91, 3.85, 1.09], [3.63, 11.47, 14.15], [11.61, 15.22, 3.65], [8.5, 1.46, 13.51], [6.39, 6.65, 4.74], [0.5, 3.13, 3.93], [13.46, 7.95, 14.01], [5.07, 9.65, 1.96], [14.52, 11.81, 8.71], [5.83, 7.21, 7.93], [3.98, 14.76, 7.38], [3.74, 0.86, 5.43], [14.74, 4.18, 7.53]], "Te": [[6.55, 2.41, 12.21], [10.65, 4.33, 7.86], [4.72, 3.13, 5.77], [0.51, 10.05, 10.05], [10.22, 9.27, 0.79], [14.17, 7.55, 1.1], [0.95, 12.53, 7.0], [12.76, 10.38, 13.76], [7.96, 7.53, 6.53], [10.35, 1.98, 2.99], [13.62, 11.55, 1.68], [4.9, 12.54, 6.5], [2.67, 9.69, 2.73], [3.76, 5.14, 12.74], [2.84, 0.43, 12.11], [2.24, 4.85, 3.33], [6.48, 11.31, 3.24], [0.35, 0.59, 8.86], [5.23, 9.56, 14.7], [5.35, 3.2, 0.79], [9.37, 1.57, 9.45], [1.31, 10.64, 14.3], [4.42, 12.13, 11.81], [4.03, 13.4, 0.41], [10.62, 11.88, 10.19], [11.99, 8.73, 4.3], [2.24, 6.77, 9.28], [12.63, 10.43, 7.79], [11.83, 6.77, 7.45], [5.26, 9.29, 9.18], [12.92, 2.99, 8.9], [1.2, 1.08, 5.3], [13.86, 4.21, 5.14], [13.39, 7.1, 10.13], [15.04, 14.23, 14.24], [7.42, 4.39, 4.11], [12.18, 14.73, 6.07], [9.11, 7.43, 9.94], [15.21, 7.04, 12.49], [11.23, 6.74, 13.55], [7.66, 6.02, 13.85], [10.09, 0.22, 11.86], [14.78, 11.14, 4.16], [13.93, 15.19, 2.45], [5.21, 0.85, 9.08], [14.01, 1.05, 12.79], [5.94, 5.25, 9.55], [7.95, 0.28, 5.69], [10.04, 13.28, 3.09], [8.34, 9.88, 12.89], [9.0, 11.66, 6.19], [4.22, 6.75, 6.01], [15.27, 7.89, 6.33], [7.07, 13.1, 9.38], [2.53, 5.96, 15.07], [7.27, 15.18, 15.06], [10.95, 13.49, 14.11], [4.95, 0.03, 3.39], [0.81, 3.88, 10.73], [9.83, 3.39, 14.44], [13.66, 13.72, 10.03], [9.87, 5.69, 3.49], [1.71, 1.67, 0.64], [6.14, 7.35, 2.29], [13.34, 3.83, 0.82]]}}, "density": {"method": "The volume that VASP's r²SCAN+rVV10 gave after the learned potential's quench.", "known_error": "It was about 4% under the measured density in 32 chalcogenide glasses and films.", "g_per_cm3": 5.03}, "thermal_conductivity": {"method": "Calculated by the harmonic theory of Allen and Feldman, in r²SCAN+rVV10 without spin, by our plane-wave PAW DFT code. That relaxed the cell's atoms again at its volume, to 0.003 eV/Å, and found its force constants by perturbation theory, at 300 eV and Γ. They were interpolated to 4×4×4 wavevectors, with the long-ranged forces of the Born charges. A mode's diffusivity sums its couplings to the others by the heat flux, and we gave that sum's delta function a Gaussian's standard deviation of 0.31 meV, which is four spacings of the lower half of the modes. The modes have Bose–Einstein statistics, and the structure is frozen at every temperature. Anharmonicity, the long free paths of sound waves, any electrons' heat and a film's interfaces are left out.", "known_error": "It usually reads low, and it failed its check on changes. For about 35 chalcogenide glasses and films at room temperature, it gave a median of about 0.75 of the measured value, and 0.6 to 1.15 for eight in ten. Most bulk selenides read about 0.7, as did Ge₂Sb₂Te₅, the best-measured film, while one laboratory's films and two Te-rich glasses mostly read high. It followed the changes among bulk Ge–Ga–Se glasses, but among like tellurides it did worse than assuming none. Other temperatures are unchecked, and many such glasses soften or crystallise below 600 K.", "at_300_k_w_per_m_k": 0.127, "along_x_y_and_z_at_300_k_w_per_m_k": [0.114, 0.126, 0.14], "by_temperature_w_per_m_k": {"100 K": 0.118, "150 K": 0.123, "200 K": 0.125, "250 K": 0.126, "300 K": 0.127, "400 K": 0.128, "500 K": 0.128, "600 K": 0.128}}, "dielectric_response": {"method": "Perturbation theory in r²SCAN+rVV10 by our DFT code, on one shifted k-point, with the ions' part from the harmonic modes at Γ. One soft mode can dominate that part in a cell.", "known_error": "These weren't checked against measurements, and defect levels in a quenched cell's gap can inflate them. In 99 chalcogenide cells the electronic constant was a median 6% above that of a method in VASP, and the static one 9%. In this cell, the program warned that the k-points may be too few for this response.", "electronic_dielectric_constant": 12.6, "static_dielectric_constant": 25.2, "mean_born_charges_e": {"Sb": 2.87, "Si": 1.85, "Te": -1.3}}, "run_times": ["r²SCAN+rVV10 relaxation, perturbation theory with a field and Allen–Feldman sums in our DFT code (102 atoms): 2,934 s on 16 vCPUs (AMD EPYC)."]}